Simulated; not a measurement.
{"formula": "Ta3Ru5", "space_group": "Cmmm", "property": "orbital make-up of the electronic states", "method": {"name": "r²SCAN, with Löwdin's projections of the states", "program": "our DFT code", "known_error": "In our tests on 61 crystals, our DFT code and VASP agreed within 0.05 eV on a centre and 1 point on a share nine times in ten, but another choice of orbitals often changes a share by 10 to 60% of itself, and typically moves a centre by 0.1 eV, or by 0.3 for an early metal's d and 0.7 for a metal's p."}, "notes": ["Our DFT code projects the states on free atoms' orbitals, made orthogonal by Löwdin's method, and our own script averages over energy, so counts and shares are approximate.", "A shell's centre is the mean energy of the middle 80% of its filled states, over all its element's atoms, and its marks are the means around their 10% and 90% points. Its count includes its share of the bonds, so a formally empty shell has one too.", "Energies are from the Fermi level, and states are counted down to −12 eV, or −17 for Ta 5d. A shell may have gaps between its marks, so its centre is a mean and needn't be a level. Weight in a distant band can pull a mark far out, and the centre too.", "Densities of states are of both spins, and are converged to about 5%, except beside narrow peaks and in dips. Those at the Fermi level are averaged over about 0.1 eV, so beside a steep edge they take in its tail.", "The rest of the states lies in shells that aren't named, such as most elements' outer s, or in no orbital, as between the atoms. Most metals' empty p shells aren't projected on, so their neighbours' counts and shares take in part of that weight.", "These states are calculated without spin–orbit coupling, which would split Ta 5d."], "structure": {"cell": {"a": 6.996, "b": 8.306, "c": 4.179}, "sites": [["Ta", "2a", 0, 0, 0], ["Ta", "4j", 0, 0.2877, 0.5], ["Ru", "2b", 0.5, 0, 0], ["Ru", "4e", 0.25, 0.25, 0], ["Ru", "4h", 0.217, 0, 0.5]], "relaxed_in": "r²SCAN", "starting_structure": "a calculated one from the Alexandria database"}, "values": {"filled_shells": {"Ta 5d": {"electrons_per_atom": 3.7, "centre_eV": -3.11, "lower_mark_eV": -5.1, "upper_mark_eV": -0.8}, "Ru 4d": {"electrons_per_atom": 7.3, "centre_eV": -2.76, "lower_mark_eV": -4.9, "upper_mark_eV": -0.7}}, "states_at_the_fermi_level_per_eV_per_atom": 0.57, "mean_states_per_eV_per_atom_in_ranges_from_the_fermi_level": {"−1.5 to 0 eV": 1.01, "−0.3 to 0 eV": 0.74, "0 to 0.3 eV": 0.45, "0 to 1.5 eV": 0.59}, "shares_at_the_fermi_level_percent": {"Ru 4d": 65, "Ta 5d": 19, "the rest": 16}, "states_at_the_fermi_level_per_eV_per_atom_of_its_element": {"Ta 5d": 0.29, "Ru 4d": 0.6}}, "ground_state": {"method": "r²SCAN", "program": "our DFT code", "energy_above_hull_meV_per_atom": 39, "magnetic_order": "none"}, "notes_on_the_results": {"notes": ["Within 1.5 eV of the Fermi level the density of states, per eV and atom and averaged over about 0.1 eV, is highest (1.15) at −1.15 eV. Within 1.5 eV of the Fermi level it is lowest (0.35) at +0.40 eV.", "The remaining notes are on the crystal's structure and ground state.", "The crystal lies 39 meV per atom above another structure of this formula, one built by analogy with a form of Ta₂Ru₅Ge, in space group Pbam."]}, "run_times": {"this_property": ["Our DFT code, r²SCAN single point with density of states (8 atoms, 441 k-points, 2,304-point k-mesh for the density of states): 16 s on 16 vCPUs (AMD EPYC)."]}}